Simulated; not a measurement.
{"formula": "Rb2K5Au3O2", "space_group": "I4/mmm", "property": "effective masses", "method": {"name": "r²SCAN without spin–orbit coupling or phonons, as the bare bands' conductivity masses, averaged over each edge's carriers at 300 K", "program": "The DFT code and BoltzTraP2 26.3.1"}, "notes": ["A carrier's mass is the harmonic mean over directions.", "The distance to the next band is the least at one k-point, among the states within 0.1 eV of the edge.", "Spin–orbit coupling on its heavy atoms can change the masses markedly.", "Values are capped at 50 mₑ. A heavier mass is only rough, and the interpolation's noise can make it far too light.", "Coordinates of k are in the reciprocal axes of the conventional cell.", "The remaining notes are on the crystal's structure and ground state.", "In an intermetallic compound, boride, carbide or silicide of a transition metal, the gap in r²SCAN can be too wide as well as too narrow."], "caution": "Some of these results are doubtful; see the notes after them.", "values": {"electron_mass_mₑ": 0.56, "electron_masses_by_direction_mₑ": {"in the ab plane": 0.38, "along c": 13}, "electron_density_of_states_mass_mₑ": 1.7, "effective_density_of_conduction_states_at_300_K_per_cm3": 5.8e+19, "conduction_bottom_at": "zone-boundary point k = (0.5, 0, 0.5)", "distance_to_the_next_conduction_band_eV": 0.21, "hole_mass_mₑ": 2.3, "hole_masses_by_direction_mₑ": {"in the ab plane": 1.6, "along c": "over 50"}, "hole_density_of_states_mass_mₑ": 7.8, "effective_density_of_valence_states_at_300_K_per_cm3": 5.5e+20, "valence_top_at": "zone-boundary point k = (0, 0, 1)", "distance_to_the_next_valence_band_eV": 0.0}, "structure": {"cell": {"a": 5.225, "c": 27.674}, "sites": [["Rb", "4e", 0, 0, 0.1919], ["K", "2a", 0, 0, 0], ["K", "8g", 0, 0.5, 0.0934], ["Au", "2b", 0, 0, 0.5], ["Au", "4e", 0, 0, 0.3205], ["O", "4e", 0, 0, 0.095]], "relaxed_in": "r²SCAN", "starting_structure": "a calculated one from the Alexandria database"}, "ground_state": {"method": "r²SCAN", "program": "dft", "energy_above_hull_meV_per_atom": 15, "magnetic_order": "none"}, "notes_on_the_results": {"notes": ["Holes, whose edge lies at the zone-boundary point k = (0, 0, 1): 1.55 mₑ in the ab plane and over 250 along c, with a harmonic mean of 2.32. Their density-of-states mass, with all bands and valleys, is 7.79 mₑ. Two bands meet at the edge, to within 5 meV.", "The gap of these bands, 0.79 eV, is well under HSE06's with spin–orbit coupling, 1.47, so their edges may be other states than the real ones, or have other shapes."], "on_the_method": {"known_error": "These bands' gap is far from HSE06's, which our tests don't cover, and a light band's mass can then be off by a factor of two or more."}}, "run_times": {"this_property": ["r²SCAN single point with band energies, 2 runs (12 atoms, 72 k-points): 18 s (bands at 1 k-point) and 20 s (bands at 21 k-points) on 4 vCPUs (Intel Xeon).", "r²SCAN single point with band energies, 5 runs (12 atoms, 72 k-points): from 16 s (bands at 106 k-points) to 39 s (bands at 320 k-points) on 16 vCPUs (Intel Xeon), summing to 2.0 min.", "BoltzTraP2, band interpolation and Boltzmann transport (12 atoms, 8 bands, 526 irreducible k-points): 14 s on 4 vCPUs (AMD EPYC).", "Together these used 36 vCPU-minutes."]}}